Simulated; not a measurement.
{"formula": "Ca8AsP3I4", "space_group": "R-3m", "property": "point defect", "of": {"defect": "I on P's site"}, "method": {"name": "r²SCAN+rVV10 supercell at one k-point, searched from several starting structures in PBEsol, corrected for its size, and set against HSE06's band edges", "program": "VASP 6.6.1, with our DFT code for the band edges and the permittivity, and pydefect 0.10.1 for the correction"}, "notes": ["Charges from +2 to 0 were calculated, in a supercell of 64 atoms whose images lie 12.4 Å apart. There, at one mean-value k-point, away from Γ, VASP relaxed ten defect structures with PBEsol, and then, with r²SCAN+rVV10, the best at each charge that the defect held. A relaxation stops, often at its first step in the second functional, once it is predicted to gain under 4 meV more in the first or 8 meV in the second, and that gain is counted. One that runs out of steps may have up to 50 meV left. The size correction (after Kumagai and Oba) uses a static permittivity of 9.9 to 11.7 by axis.", "Only the nearest neighbours are listed, so longer bonds may be left out.", "The remaining notes are on the crystal's structure and ground state.", "The gap in r²SCAN+rVV10 is typically 20 to 30% too narrow, by our tests."], "caution": "Some of these results are doubtful; see the notes after them.", "values": {"host_band_gap_eV": 2.27, "stable_charges": [2, 1, 0], "further_charges_may_be_stable": true, "transition_levels": [{"charges": "+2/+1", "above_valence_band_eV": 2.05, "below_conduction_band_eV": 0.22, "kind": "shallow donor"}, {"charges": "+1/0", "above_valence_band_eV": 2.21, "below_conduction_band_eV": 0.05, "kind": "shallow donor"}], "formation_energy_with_fermi_level_at_valence_band_top_eV": {"+2": -2.84, "+1": -0.8, "0": 1.42}, "formation_energy_with_fermi_level_in_mid_gap_eV": -0.58, "growth_for_these_energies": {"favours_the_defect": "most", "chemical_potentials_from_elements_at_0_K_eV": {"I": -2.87, "P": -3.72}, "in_equilibrium_with": ["elemental Ca", "solid Ca₂AsI from the Materials Project", "solid Ca₂PI from the Materials Project", "solid Ca₃AsI₃ from the Materials Project"]}, "opposite_growth": {"chemical_potentials_from_elements_at_0_K_eV": {"I": -1.86, "P": -0.42}, "in_equilibrium_with": ["solid Ca₂PI from the Materials Project", "solid CaP from the Materials Project"], "adds_to_formation_energy_eV": 2.28}}, "structure": {"cell": {"a": 8.6, "c": 22.118}, "sites": [["Ca", "6c", 0, 0, 0.2697], ["Ca", "18h", 0.1648, 0.8352, 0.6026], ["As", "3a", 0, 0, 0], ["P", "9e", 0.5, 0, 0], ["I", "3b", 0, 0, 0.5], ["I", "9d", 0.5, 0, 0.5]], "relaxed_in": "r²SCAN+rVV10", "starting_structure": "a calculated one from the Alexandria database"}, "ground_state": {"method": "r²SCAN+rVV10", "program": "our DFT code", "energy_above_hull_meV_per_atom": 1, "magnetic_order": "none"}, "notes_on_the_results": {"notes": ["Aligned by the mean electrostatic potential, HSE06's valence-band top lies 0.25 eV below r²SCAN+rVV10's, and its conduction-band bottom 0.19 eV above r²SCAN+rVV10's, whose gap is 1.83 eV with the supercell's settings. These values leave out spin–orbit coupling, which narrows the ground state's gap by 0.06 eV. Unless it is said below, a deep level stays put while those edges move, so its depth changes by that edge's shift.", "The level (+2/+1) is shallow: no deeper state of its electron was found by a search that began in PBEsol, and a hydrogen-like model with a calculated band mass of 0.5 free-electron masses binds it by roughly 0.22 eV. The level (+1/0) is shallow: no deeper state of its electron was found by a search that began in PBEsol, and a hydrogen-like model with a calculated band mass of 0.5 free-electron masses binds it by roughly 0.055 eV.", "At a charge of +2, it has 6 Ca at 3.14 Å, where P had 6 Ca at 2.85 Å.", "No run was made at a negative charge, since the search stops where PBEsol shows no level of the defect's own for more electrons, so such a state isn't ruled out.", "I₂ is taken as no richer than at 1000 K and 1 bar, and all else is at 0 K. With the Fermi level less than 1.42 eV above the valence-band top its energy is below zero, so it would form until it had pushed the Fermi level back."], "on_the_method": {"known_error": "This sort of defect wasn't checked systematically, but donors' levels deeper than 0.1 eV were 0.4 eV from measured ones on average, and anion vacancies' 0.6 eV; formation energies were 0.5 eV off for Schottky and Frenkel pairs, nearly all in halides, and a like calculation of neutral oxygen vacancies was 0.8 eV off."}}, "run_times": {"this_property": ["Our DFT code, r²SCAN single point, 2 runs (16 atoms): 11 s (25 k-points) and 24 s (108 k-points) on 4 vCPUs (Intel Xeon).", "Our DFT code, r²SCAN single point with band energies (16 atoms, 25 k-points, bands at 35 k-points): 10 s on 16 vCPUs (Intel Xeon).", "Our DFT code, r²SCAN single point with band energies, 2 runs (16 atoms): 10 s (25 k-points, bands at 3 k-points) and 22 s (50 k-points, bands at 4 k-points) on 4 vCPUs (Intel Xeon).", "Our DFT code, HSE06 single point (16 atoms, 25 k-points): 54 s on 16 vCPUs (Intel Xeon).", "Our DFT code, r²SCAN DFPT Γ-point phonons, permittivity and Born charges with their ground state (16 atoms, 50 k-points, further k-points of its own for the field's response): 1.8 min on 16 vCPUs (Intel Xeon).", "pydefect, finite-size charge corrections, 6 runs: 2 to 3 s each on 4 vCPUs (AMD EPYC), summing to 14 s.", "Its runs, timed or not, include those on the perfect crystal, and any on an element, but not those behind its hull of competing phases."]}}